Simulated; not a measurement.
{"formula": "NaTlCa2Br6", "space_group": "R3", "property": "band gap", "method": {"name": "HSE06, without phonons or spin–orbit coupling, but for the values that name the coupling", "program": "dft", "known_error": "In our tests on ten halides of Tl or Pb, HSE06 without spin–orbit coupling missed the measured gap by 0.3 eV on average, either way."}, "notes": ["The change that spin–orbit coupling makes to the gap is from HSE06 made self-consistent with it.", "In our tests on five halides of Tl or Pb, HSE06's gap with the coupling was 0.4 to 1.0 eV narrower than the measured one.", "Coordinates of k are in the reciprocal axes of the conventional cell."], "values": {"band_gap_eV": 4.8, "gap_type": "direct", "valence_top_at": "zone-boundary point k = (0, 0, 1.5)", "conduction_bottom_at": "zone-boundary point k = (0, 0, 1.5)", "least_direct_gap_eV": 4.8, "band_gap_with_spin_orbit_eV": 4.56, "least_direct_gap_with_spin_orbit_eV": 4.56}, "structure": {"cell": {"a": 7.589, "c": 19.61}, "sites": [["Na", "3a", 0, 0, 0], ["Tl", "3a", 0, 0, 0.4806], ["Ca", "3a", 0, 0, 0.2016], ["Ca", "3a", 0, 0, 0.6936], ["Br", "9b", 0.0344, 0.3438, 0.2745], ["Br", "9b", 0.082, 0.735, 0.7731]], "relaxed_in": "r²SCAN+rVV10", "starting_structure": "a calculated one from the Alexandria database"}, "ground_state": {"method": "r²SCAN+rVV10", "program": "dft", "energy_above_hull_meV_per_atom": 36, "band_gap_eV": 4.24, "band_gap_with_spin_orbit_eV": 3.99, "magnetic_order": "none"}, "run_times": {"this_property": ["HSE06 single point with band energies, 2 runs (10 atoms, 16 k-points, bands at 3 k-points): 12 to 16 s each on 16 vCPUs (AMD EPYC).", "HSE06+SOC single point with band energies (10 atoms, 16 k-points, bands at 3 k-points): 2.6 min on 16 vCPUs (AMD EPYC).", "Together these used 49 vCPU-minutes."]}}